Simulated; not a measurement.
{"series": "Loss of Et from TaEtZ4 as a radical, in the gas", "what_changes": "the ligand Z, which stays", "about": "These values are gathered from the members' own records, and the series may have further members that aren't given here. A pair of members is compared in the methods that have both. The methods disagree on it if two put it in opposite orders, each by more than any stated margin, and it's otherwise too close to tell if one is within that margin. Signs are counted likewise. A percentage is null where the mean size is within the margin. Agreement between methods doesn't show that they're right.", "quantities": [{"quantity": "the reaction's enthalpy at 298 K, in kJ/mol", "methods_and_checks": ["Single points, in Gaussian bases, on PBE0-D3(BJ) structures, with shared vibrational and spin–orbit terms. CCSD(T) is in a triple-zeta basis, with MP2's correction to quadruple zeta. A member may never have been made. The check that follows covers only the members that are marked as within it. On 30 measured transition metals' bond enthalpies (nearly all to F, Cl or methyl, and none of them to Zr or Hf), ωB97M-V is off by a mean of 18 kJ/mol (4.8%), and passes the marks that were set beforehand."], "members": [{"member": "TaEt5 (Z = Et)", "note": "It's within the check.", "ωB97M-V": 222.2, "PBE0-D3(BJ)": 211.1, "r²SCAN-D4": 206.0, "ωB97M(2)": 238.8, "CCSD(T)": 233.9}, {"member": "TaEtF4 (Z = F)", "note": "It's within the check.", "ωB97M-V": 271.6, "PBE0-D3(BJ)": 265.4, "r²SCAN-D4": 259.5, "ωB97M(2)": 280.4, "CCSD(T)": 277.2}, {"member": "TaEtCl4 (Z = Cl)", "note": "It's within the check.", "ωB97M-V": 206.1, "PBE0-D3(BJ)": 207.4, "r²SCAN-D4": 200.8, "ωB97M(2)": 221.2, "CCSD(T)": 216.4}], "agreement": {"margin": 4.0, "all methods": {"on_each_member's_sign": {"agree": 3, "disagree": 0}, "on_each_pair's_order": {"agree": 2, "disagree": 0, "too_close_to_tell": 1}}, "PBE0-D3(BJ) against ωB97M-V": {"on_each_member's_sign": {"agree": 3, "disagree": 0}, "on_each_pair's_order": {"agree": 2, "disagree": 0, "too_close_to_tell": 1}, "mean_difference": -5.33, "mean_absolute_difference_as_percent_of_the_mean_size": 2.7, "mean_absolute_difference_in_changes_between_members_as_percent_of_their_mean_size": 18.9}, "r²SCAN-D4 against ωB97M-V": {"on_each_member's_sign": {"agree": 3, "disagree": 0}, "on_each_pair's_order": {"agree": 3, "disagree": 0}, "mean_difference": -11.2, "mean_absolute_difference_as_percent_of_the_mean_size": 4.8, "mean_absolute_difference_in_changes_between_members_as_percent_of_their_mean_size": 16.6}, "ωB97M(2) against ωB97M-V": {"on_each_member's_sign": {"agree": 3, "disagree": 0}, "on_each_pair's_order": {"agree": 3, "disagree": 0}, "mean_difference": 13.5, "mean_absolute_difference_as_percent_of_the_mean_size": 5.8, "mean_absolute_difference_in_changes_between_members_as_percent_of_their_mean_size": 11.9}, "CCSD(T) against ωB97M-V": {"on_each_member's_sign": {"agree": 3, "disagree": 0}, "on_each_pair's_order": {"agree": 3, "disagree": 0}, "mean_difference": 9.2, "mean_absolute_difference_as_percent_of_the_mean_size": 3.9, "mean_absolute_difference_in_changes_between_members_as_percent_of_their_mean_size": 9.3}}}, {"quantity": "the length of the bond that breaks, in Å", "methods_and_checks": ["Relaxed in PBE0-D3(BJ), in the DFT code. On 33 measured gas-phase bond lengths, PBE0-D3(BJ) is off by a mean of 0.009 Å (0.5%), and passes the marks that were set beforehand."], "members": [{"member": "TaEt5 (Z = Et)", "PBE0-D3(BJ)": 2.182}, {"member": "TaEtF4 (Z = F)", "PBE0-D3(BJ)": 2.123}, {"member": "TaEtCl4 (Z = Cl)", "PBE0-D3(BJ)": 2.138}]}]}